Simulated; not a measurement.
{"what": "the O 1s and Si 2p XPS lines at a defect", "defect": "a dangling bond on Si, backed by two Si and one O", "passivant": "OH", "place": "0.6 Å into the Si from interface 1, the upper (001) face of Si under SiO₂", "stack": "HfO₂/SiO₂ on Si(001)", "series": ["XPS lines: one dangling bond's passivants (at H102, a dangling bond on Si, backed by two Si and one O) in a stack of HfO₂/SiO₂ on Si(001), by the passivant", "XPS lines: OH, at the dangling bond that H102 leaves in a stack of HfO₂/SiO₂ on Si(001), and in stacks of the same bonding, by the channel's share of Ge"], "model": "The clean cell has 289 atoms and is 10.9 × 10.9 Å in the plane. It repeats 16 Å of Si, 6 Å of amorphous SiO₂, 10 Å of amorphous HfO₂ and 6 Å of amorphous SiO₂, with no vacuum. The cell is a periodic stack of 16 Å of Si(001), at its own r²SCAN lattice in the plane, and 10 Å of amorphous HfO₂, of about 9.5 g/cm³, with 6 Å of amorphous SiO₂ between them on each side. The channel's two faces have 24 Si–O and 4 Si–H bonds, and 2 Si–Si between their own atoms. The film has just enough oxygen to close every shell. The learned potentials NEP89 and PET-MAD melted the film and cooled it over about 160 ps, with restraints that kept the faces' chosen bonds, the layers and a small dipole, and kept it from crystallising. It was chosen from several such quenches for a clean gap and a weak field in the channel, in r²SCAN. r²SCAN made and undid 24 defects in it, to let it settle, and relaxed its atoms and its period. A real interface has many local structures, and this is only one model.", "method": "XPS binding energies by ΔSCF in VASP 6.6.1, with plane waves to 420 eV and PAW potentials, in the screened hybrid HSE06, the meta-GGA r²SCAN and the GGA PBEsol, each self-consistent. A binding energy is the total energy with one core electron taken from one atom, less the ground state's, with the atoms held. The valence electrons relax about the hole. The hole is spherical and has no spin, and the other core electrons are frozen, so there are no multiplets, spin–orbit splittings, satellites or widths. The structures were relaxed beforehand in our DFT code's HSE06. The runs have the one k-point (¼, ¼, ¼). The electron leaves the cell, and the hole's periodic images are removed by this study's own solution of Komsa and Pasquarello's model, with the layers' calculated optical permittivities. That leaves a lone hole at its nearest interface, with the thick layer on each side going on for ever, and with any layer of under 8.5 Å between them as it is. No layer has free carriers. The defect has the lowest form that a search found near its site, from starts that were built by rule or proposed by learned potentials. It's named as it was built, and its bonds show what it became. Only a few of the added and near atoms have a hole. Most near ones were picked for a bond to an added atom or for the largest change of their potential in our DFT code, so they aren't typical. Each charge has the spin that a search for lower electronic states found in our DFT code, and keeps it with the hole. Of the charges that stayed at the defect, those given are up to three that HSE06 has lowest as the Fermi level crosses the gap of Si, with the one at its top, and the neutral one of a bare O vacancy. None under −4 was tried, and those over +4 only for some impurities and added protons. The defect's own images are removed by that model too, with static permittivities, and its cell is lined up with the clean stack at the far atoms. The PAW files are H, Hf_sv_GW, O and Si_GW. VASP's warning from BRMIX comes once, as a charged cell's run starts from neutral atoms' densities, and is harmless there. Where mixing didn't settle, a run went on by direct minimisation, and any error from FEXCP is that first try's.", "known_errors": "Against measurements, this study's HSE06 values (r²SCAN's at metals) were off on average by 0.32 eV (28.4%) in 55 shifts of atoms at interfaces or defects (with the right sign in 50 of the 51 of 0.3 eV or more), 0.33 eV (12.1%) in 16 shifts between layers (with the right sign in 16 of the 16 of 0.3 eV or more) and 0.42 eV (42% of a typical shift of 1 eV) in 38 lines counted from another element's or from a metal's Fermi level. Our marks are 25% with nine right signs in ten for each of the first two groups, and 0.5 eV for the third. By those, the first misses. Without GeO₂'s values, whose miss led us to change Ge's PAW file, the first group was 0.29 eV (26.6%) off, and the first misses. 49 more measured values have no calculated one. A measured peak's assignment to a bonding is itself often inferred, and some were measured on another shell, as Ga's and Ge's 3d. Of the shifts in the first two groups, O's 12 were 0.50 eV (32.1%) off; Si's 36 were 0.20 eV (10.8%) off. As a test of the frozen core, HSE06's shifts between gas molecules were set against all-electron ΔSCF in PySCF: O 1s was, on average over 15 shifts, 0.02 eV (1%) off; Si 2p was, on average over 5 shifts, 0.26 eV (12%) too large. In r²SCAN, a cell of twice the area moved six shifts in three clean stacks by up to 0.04 eV (4% of a shift of 1 eV), and a 4 × 4 mesh of k-points by up to 0.01. A shift between two layers includes this model's interface dipole. Its error can only be judged from the band offsets, which have the functional's own error too. In our DFT code's HSE06 its barrier for holes from Si into amorphous SiO₂, as a mean over its interfaces, is 0.61 eV (14%) under the median of 4 laboratories' measurements. In our DFT code's HSE06 its barrier for holes from amorphous HfO₂ into amorphous SiO₂, as a mean over its interfaces, is 0.54 eV (53%) under the median of 2 laboratories' measurements. Over this study's defects the size checks average 0.02, 0.03 and 0.07 eV at charges 0, ±1 and ±2 (about 9, 3 and 6% of the initial-state changes), though far-reaching forms have none. At ±3 and ±4, where few have one, the correction for the defect's images averages 0.4 eV (25%). No higher charge has one, so those are the least sure. ", "notes": ["A hole and its periodic images can pull an empty level under the filled ones, and the lowest state then has electrons in that level, which sudden photoemission need not put there. Where that happened or was likely, or the run didn't settle, the value is instead that of the state which direct minimisation reaches from the ground state's orbitals, with no empty bands, of which VASP warns. That is so in PBEsol for O212 in the clean stack and O142 in the clean stack, and in r²SCAN and PBEsol for O247 in the clean stack."], "conventions": "A shift is positive where the binding energy is higher, and counts from a layer's mean line in the clean stack: O 1s from that of the amorphous SiO₂ between interfaces 1 and 2 and Si 2p from that of the Si. A mean line is that of the layer's regular inner atoms, with their mean initial state and the mean screening of up to three of them. A shift's initial-state part is that of the core's Kohn–Sham level in the ground state, and its final-state part is the rest, which comes from how the hole is screened. Each binding energy is calculated as a difference from the same line in a gas, and put on an absolute scale by the measured O 1s at 539.9 eV in H₂O (as given in Huang, J. Chem. Theory Comput., 20, 7990, 2024) and Si 2p at 107.3 eV in SiH₄ (as given in Ozaki, arXiv:1607.05544, 2016). A shift uses no measured value. The valence edge of Si is its bulk's, at the layer's middle in the clean stack, in each functional's own bands, and a crystal's includes spin–orbit coupling. Its distance from this cell's last filled level is our DFT code's, with r²SCAN's for PBEsol. A measurement from the Fermi level is higher by that level's height over the edge. An IAO charge is an atom's charge in our DFT code's intrinsic atomic orbitals, in HSE06, without the hole. Atoms keep their numbers in the clean stack. A depth counts from the plane that divides two layers, which an interface's own atoms can lie on either side of. Interface 1 is the upper (001) face of Si under SiO₂. Interface 2 is the first interface of SiO₂ with HfO₂. Interface 3 is the second interface of SiO₂ with HfO₂. Interface 4 is the lower (001) face of Si under SiO₂. Added atoms follow the last. A change is an atom's binding energy with the defect, less its own in the clean stack. Places in Å count from the defect's centre, with z across the layers.", "mean_lines_of_the_clean_stack": [{"line": "Si 2p", "layer": "Si", "inner_atoms": 64, "of_which_a_hole_counts_in_the_mean": 1, "shift_eV": "the zero", "Si 2p binding energy from the valence edge of Si, eV": {"HSE06": 99.13, "r²SCAN": 99.28, "PBEsol": 99.59}, "standard_deviation_of_their_initial_state_shifts_in_PBEsol_eV": 0.07, "slope_of_the_layer's_initial_state_shifts_along_z_in_PBEsol_eV_per_nm": 0.03, "part of the line that is screening by the other layers, in the continuum model, eV": 0.02}, {"line": "Si 2p", "layer": "amorphous SiO₂ between interfaces 1 and 2", "inner_atoms": 9, "of_which_a_hole_counts_in_the_mean": 3, "shift_eV": {"HSE06": 3.74, "r²SCAN": 3.83, "PBEsol": 3.45}, "Si 2p binding energy from the valence edge of Si, eV": {"HSE06": 102.87, "r²SCAN": 103.11, "PBEsol": 103.04}, "standard_deviation_of_their_initial_state_shifts_in_PBEsol_eV": 0.21, "slope_of_the_layer's_initial_state_shifts_along_z_in_PBEsol_eV_per_nm": -0.34, "part of the line that is screening by the other layers, in the continuum model, eV": -0.54}, {"line": "O 1s", "layer": "amorphous SiO₂ between interfaces 1 and 2", "inner_atoms": 14, "of_which_a_hole_counts_in_the_mean": 3, "shift_eV": "the zero", "O 1s binding energy from the valence edge of Si, eV": {"HSE06": 531.96, "r²SCAN": 532.28, "PBEsol": 532.44}, "standard_deviation_of_their_initial_state_shifts_in_PBEsol_eV": 0.16, "slope_of_the_layer's_initial_state_shifts_along_z_in_PBEsol_eV_per_nm": -0.34, "part of the line that is screening by the other layers, in the continuum model, eV": -0.54}, {"line": "O 1s", "layer": "amorphous HfO₂", "inner_atoms": 27, "of_which_a_hole_counts_in_the_mean": 3, "shift_eV": {"HSE06": -1.33, "r²SCAN": -1.4, "PBEsol": -1.32}, "O 1s binding energy from the valence edge of Si, eV": {"HSE06": 530.63, "r²SCAN": 530.88, "PBEsol": 531.12}, "standard_deviation_of_their_initial_state_shifts_in_PBEsol_eV": 0.23, "slope_of_the_layer's_initial_state_shifts_along_z_in_PBEsol_eV_per_nm": 0.02, "part of the line that is screening by the other layers, in the continuum model, eV": 0.01}, {"line": "Si 2p", "layer": "amorphous SiO₂ between interfaces 3 and 4", "inner_atoms": 8, "of_which_a_hole_counts_in_the_mean": 3, "shift_eV": {"HSE06": 3.92, "r²SCAN": 4.01, "PBEsol": 3.61}, "Si 2p binding energy from the valence edge of Si, eV": {"HSE06": 103.06, "r²SCAN": 103.29, "PBEsol": 103.2}, "standard_deviation_of_their_initial_state_shifts_in_PBEsol_eV": 0.54, "slope_of_the_layer's_initial_state_shifts_along_z_in_PBEsol_eV_per_nm": -0.11, "part of the line that is screening by the other layers, in the continuum model, eV": -0.56}, {"line": "O 1s", "layer": "amorphous SiO₂ between interfaces 3 and 4", "inner_atoms": 16, "of_which_a_hole_counts_in_the_mean": 3, "shift_eV": {"HSE06": 0.06, "r²SCAN": 0.05, "PBEsol": 0.03}, "O 1s binding energy from the valence edge of Si, eV": {"HSE06": 532.02, "r²SCAN": 532.33, "PBEsol": 532.47}, "standard_deviation_of_their_initial_state_shifts_in_PBEsol_eV": 0.33, "slope_of_the_layer's_initial_state_shifts_along_z_in_PBEsol_eV_per_nm": -0.11, "part of the line that is screening by the other layers, in the continuum model, eV": -0.53}], "the_same_atoms_in_the_clean_stack": [{"atom": "Si91", "place": "0.6 Å into the Si from interface 1", "bonds_angstrom": {"H102": 1.478, "O97": 1.66, "Si81": 2.312, "Si88": 2.326}, "iao_charge": 0.67, "Si 2p shift, eV": {"HSE06": 0.95, "r²SCAN": 1.0, "PBEsol": 0.85}, "parts_of_PBEsol's_shift_eV": {"initial_state": 0.25, "final_state": 0.6}}, {"atom": "O205", "place": "2.5 Å into the amorphous SiO₂ from interface 1", "bonds_angstrom": {"Si275": 1.616, "Si175": 1.616}, "bond_angles_degrees": [146], "iao_charge": -0.92, "O 1s shift, eV": {"HSE06": 0.0, "r²SCAN": -0.01, "PBEsol": 0.01}, "parts_of_PBEsol's_shift_eV": {"initial_state": -0.04, "final_state": 0.05}}], "with_the_defect": [{"charge": "0", "net_spin_moment_mu_B": 0, "Fermi levels at which our DFT code's HSE06 has it lowest of the charges that stayed at the defect, in eV over the valence edge of Si where that layer comes nearest, in a gap of 1.13 eV": [0.0, 1.13], "place": "0.2 Å into the amorphous SiO₂ from interface 1", "new_bonds_angstrom": {"Si91–O290": 1.64, "O290–H291": 0.96}, "atoms_with_a_hole": [{"atom": "O290", "which": "added", "place": "0.3 Å into the amorphous SiO₂ from interface 1", "bonds_angstrom": {"H291": 0.958, "Si91": 1.637}, "bond_angles_degrees": [121], "iao_charge": -0.82, "O 1s shift, eV": {"HSE06": -0.57, "r²SCAN": -0.56, "PBEsol": -0.62}, "parts_of_PBEsol's_shift_eV": {"initial_state": -0.21, "final_state": -0.41}}, {"atom": "Si91", "which": "bonded to the added O", "place": "0.7 Å into the Si from interface 1", "bonds_angstrom": {"O290": 1.637, "O97": 1.663, "Si81": 2.3, "Si88": 2.326}, "iao_charge": 1.06, "Si 2p shift, eV": {"HSE06": 1.46, "r²SCAN": 1.51, "PBEsol": 1.32}, "parts_of_PBEsol's_shift_eV": {"initial_state": 0.61, "final_state": 0.71}, "change_eV": {"HSE06": 0.51, "r²SCAN": 0.51, "PBEsol": 0.47}, "parts_of_PBEsol's_change_eV": {"initial_state": 0.36, "final_state": 0.11}}, {"atom": "O205", "which": "3.3 Å from the defect's centre", "place": "2.5 Å into the amorphous SiO₂ from interface 1", "bonds_angstrom": {"Si175": 1.621, "Si275": 1.624}, "bond_angles_degrees": [147], "iao_charge": -0.93, "O 1s shift, eV": {"HSE06": 0.15, "r²SCAN": 0.14, "PBEsol": 0.15}, "parts_of_PBEsol's_shift_eV": {"initial_state": 0.16, "final_state": -0.01}, "change_eV": {"HSE06": 0.15, "r²SCAN": 0.15, "PBEsol": 0.15}, "parts_of_PBEsol's_change_eV": {"initial_state": 0.2, "final_state": -0.05}}], "near_atoms_angstrom": {"O290": [0.46, 0.05, 0.09], "H291": [0.17, 0.58, 0.84], "Si91": [-0.63, -0.63, -0.93], "O97": [-1.72, -1.71, -0.28], "O129": [-1.54, 0.12, 2.06], "O272": [0.33, -1.86, 2.2], "Si88": [-1.89, 1.0, -2.01], "Si81": [0.82, -1.81, -2.27], "Si217": [-1.12, -1.32, 2.74], "O205": [-0.38, 2.41, 2.24], "Si175": [-1.83, 1.7, 2.27], "O101": [2.31, -2.51, 0.48], "O103": [1.79, 2.88, 0.76], "Si119": [1.85, -2.44, 2.02], "O107": [-2.72, 2.27, 1.03], "Si90": [1.9, -3.31, -0.87], "Si275": [0.56, 3.57, 1.6], "Si92": [2.56, 2.95, -0.72], "Si94": [-2.85, -2.82, -0.75], "Si80": [-3.27, -0.36, -3.37], "Si73": [-0.55, -3.19, -3.52]}, "PBEsol's initial-state changes of the near atoms' lines, with no hole, eV": {"Si91 2p": 0.36, "O97 1s": 0.03, "O129 1s": 0.2, "O272 1s": -0.03, "Si88 2p": -0.07, "Si81 2p": -0.1, "Si217 2p": 0.06, "O205 1s": 0.2, "Si175 2p": 0.15, "O101 1s": -0.06, "O103 1s": 0.01, "Si119 2p": -0.01, "O107 1s": 0.08, "Si90 2p": -0.02, "Si275 2p": 0.07, "Si92 2p": -0.01, "Si94 2p": 0.06, "Si80 2p": -0.01, "Si73 2p": -0.03}}], "agreement_of_the_functionals_on_the_changes": {"margin": 0.1, "all methods": {"on_each_atom's_sign": {"agree": 2, "disagree": 0}, "on_each_pair's_order": {"agree": 1, "disagree": 0}}, "r²SCAN against HSE06": {"on_each_atom's_sign": {"agree": 2, "disagree": 0}, "on_each_pair's_order": {"agree": 1, "disagree": 0}, "mean_difference": 0.0, "mean_absolute_difference_as_percent_of_the_mean_size": 0.0, "mean_absolute_difference_in_changes_between_atoms_as_percent_of_their_mean_size": 0.0}, "PBEsol against HSE06": {"on_each_atom's_sign": {"agree": 2, "disagree": 0}, "on_each_pair's_order": {"agree": 1, "disagree": 0}, "mean_difference": -0.02, "mean_absolute_difference_as_percent_of_the_mean_size": 6.1, "mean_absolute_difference_in_changes_between_atoms_as_percent_of_their_mean_size": 11.1}}, "median minutes for one hole on 32 CPUs, with each functional starting from the last one's orbitals": {"PBEsol": 8.9, "r²SCAN": 10.5, "HSE06": 68.0}, "run_times": ["single points of the ground state in VASP, in PBEsol, then r²SCAN, then HSE06, 2 runs (289 to 290 atoms): 4,822 to 5,413 s each on 32 vCPUs (AMD EPYC, Intel Xeon).", "single points with a core hole in VASP, in PBEsol, then r²SCAN, then HSE06, 20 runs (289 to 290 atoms): 4,092 to 15,198 s each on 32 vCPUs (AMD EPYC, Intel Xeon).", "single points with a core hole and no empty bands in VASP, from PBEsol's ground state, in PBEsol, 2 runs (289 atoms): 445 to 463 s each on 32 vCPUs (AMD EPYC).", "single points with a core hole and no empty bands in VASP, from PBEsol's ground state, in PBEsol, then r²SCAN (289 atoms): 1,082 s on 32 vCPUs (AMD EPYC)."]}